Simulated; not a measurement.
{"formula": "AgNO2", "space_group": "Imm2", "property": "lattice thermal conductivity", "of": {"temperature_K": 300}, "method": {"name": "the phonons' Boltzmann equation by relaxation times, with three-phonon and isotope scattering, and wave-like tunnelling between branches, on forces from r²SCAN+rVV10", "program": "The DFT code and phono3py 4.13, with our own scripts for the force constants", "known_error": "In our tests near 300 K, some in PBEsol, crystals that were too anharmonic for this method or had imaginary modes came out at 0.3 to 4 times the measured value."}, "notes": ["Wavevectors q are in the reciprocal axes of the conventional cell.", "The remaining notes are on the crystal's structure and ground state.", "r²SCAN+rVV10 puts Cu's and Ag's filled d levels too high, so such a compound's gap is typically 0.8 to 1.5 eV too narrow, and can close."], "caution": "Some of these results are doubtful; see the notes after them.", "structure": {"cell": {"a": 3.159, "b": 6.336, "c": 5.115}, "sites": [["Ag", "2a", 0, 0, 0], ["N", "2a", 0, 0, 0.4414], ["O", "4d", 0, 0.1662, 0.5738]], "relaxed_in": "r²SCAN+rVV10", "starting_structure": "a measured one from the Crystallography Open Database"}, "values": {"conductivity_W_per_m_K": null}, "ground_state": {"method": "r²SCAN+rVV10", "program": "dft", "energy_above_hull_meV_per_atom": 103, "magnetic_order": "none"}, "notes_on_the_results": {"notes": ["The conductivity isn't settled, since the fitted force constants give imaginary phonons, among them a long sound wave of 5i cm⁻¹ at q = (1/13, 0, 0) (in the Brillouin zone of Imm2), moving the atoms mostly along b, with 70% of its kinetic energy on Ag and 21% on O, which may be the fit's error or a real instability.", "With the imaginary modes simply left out, phono3py gives 1.4 W/(m K) at 300 K, as a mean over directions, with principal values from 0.98 to 2.0. That is by relaxation times and tunnelling, and without four-phonon scattering. It may be far off, and counts as no value. In our test in DFT, five real crystals with modes of up to 110i cm⁻¹ came out at 0.3 to 1.9 times their measured conductivities.", "Its harmonic spectrum, by frozen waves, leaves it unsettled whether any mode is imaginary. The lowest came out at 7i cm⁻¹ at q = (0, 1/2, 1/2).", "The remaining notes are on the crystal's structure and ground state.", "Its volume ends 9% smaller and its cell's a ends 10% shorter than in the measured structure from which it began, which is beyond the usual error.", "The crystal's strongest bonds, judged by their lengths, formed chains before its relaxation, and now form a three-dimensional network."]}, "run_times": {"this_property": ["Drawing of randomly displaced supercells: 1 s on 4 vCPUs (AMD EPYC).", "r²SCAN+rVV10 single point, 34 runs: from 6 s (32 atoms, 16 k-points) to 35 s (28 atoms, 24 k-points) on 16 vCPUs (Intel Xeon), summing to 8.2 min.", "r²SCAN+rVV10 single point, 162 runs: from 6 s (16 atoms, 24 k-points) to 79 s (32 atoms, 12 k-points) on 4 vCPUs (Intel Xeon), summing to 71 min.", "r²SCAN DFPT permittivity and Born charges with their ground state (4 atoms, 288 k-points, further k-points of its own for the field's response): 52 s on 4 vCPUs (Intel Xeon).", "phono3py, harmonic phonons, after a fit of force constants to given forces (4 atoms, 3,762 q-points): 24 s on 16 vCPUs (AMD EPYC).", "phono3py, phonon Boltzmann transport by relaxation times with three-phonon scattering, after a fit of force constants to given forces (4 atoms, 3,762 q-points): 3.6 min on 16 vCPUs (AMD EPYC).", "Together these used 8.0 vCPU-hours."]}}